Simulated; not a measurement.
{"material": "amorphous Ge₃₃Se₅₃Te₁₄", "nominal_atomic_percent": {"Ge": 33.0, "Se": 53.0, "Te": 14.0}, "how_its_cells_were_made": "A learned potential (a NEP) cooled 6 melts of about 100 atoms (starting temperature 1200 K) at 0.7 K/ps, under 0.3 GPa, and another, PET-MAD, annealed them. VASP, in r²SCAN+rVV10 without spin, then relaxed each glass's atoms and volume at 0 K. The melts were cooled under a load, which was chosen to bring six trial glasses near their measured densities. So fast a quench leaves more disorder than a real glass has, and the composition may really crystallise or unmix.", "cell": "Number 2 of 6. One cell's values scatter about the glass's.", "atoms_in_the_cell": {"Ge": 33, "Se": 53, "Te": 14}, "structure": {"method": "A learned potential's quench, last relaxed in r²SCAN+rVV10 by our DFT code.", "cubic_cell_side_angstrom": 14.546, "positions_angstrom": {"Ge": [[8.24, 6.97, 1.56], [13.73, 14.25, 11.82], [13.32, 2.38, 0.15], [5.31, 10.16, 8.49], [10.17, 14.31, 4.55], [11.11, 5.44, 9.65], [11.56, 6.93, 3.61], [12.78, 12.75, 6.08], [11.01, 12.76, 11.74], [7.94, 3.45, 9.78], [5.08, 12.9, 11.46], [5.57, 4.56, 3.04], [1.51, 2.08, 2.79], [3.24, 1.52, 6.25], [10.9, 2.12, 12.06], [3.88, 6.96, 7.3], [7.97, 11.03, 10.83], [13.58, 10.6, 8.13], [13.73, 4.9, 2.92], [6.76, 1.02, 5.64], [6.56, 3.68, 0.79], [9.12, 5.24, 12.88], [5.85, 4.15, 7.09], [1.25, 9.79, 14.26], [3.35, 4.42, 0.06], [5.79, 12.28, 3.27], [7.73, 0.51, 2.27], [0.29, 8.77, 11.49], [4.34, 9.53, 4.74], [12.59, 7.36, 7.02], [3.01, 6.57, 10.72], [8.09, 0.02, 10.44], [2.7, 11.37, 1.95]], "Se": [[14.05, 4.63, 0.6], [9.31, 14.27, 12.49], [2.99, 9.13, 1.17], [12.66, 12.83, 13.43], [0.64, 11.82, 0.8], [9.61, 1.62, 3.21], [10.69, 7.72, 5.65], [0.9, 3.9, 4.19], [11.0, 2.05, 14.51], [10.16, 10.54, 11.61], [5.94, 0.56, 11.22], [3.22, 7.42, 5.05], [13.2, 11.96, 3.92], [3.76, 5.85, 1.87], [13.91, 7.24, 3.37], [5.08, 0.33, 7.18], [7.76, 3.18, 6.05], [13.86, 8.55, 13.66], [7.36, 6.3, 3.57], [13.55, 10.54, 10.51], [2.34, 9.8, 12.12], [11.48, 4.55, 3.6], [4.39, 12.22, 9.26], [4.29, 12.98, 1.31], [3.97, 3.7, 5.67], [7.15, 1.42, 0.2], [8.25, 13.72, 5.86], [6.22, 6.5, 7.01], [6.07, 10.2, 6.26], [12.17, 13.88, 10.0], [5.34, 4.11, 13.33], [3.34, 8.89, 8.61], [5.8, 9.72, 2.89], [5.59, 3.64, 9.42], [8.78, 5.58, 9.2], [11.65, 7.69, 9.19], [12.0, 0.45, 5.91], [5.77, 1.04, 3.5], [0.6, 6.94, 10.11], [8.92, 4.77, 0.66], [1.39, 1.63, 7.77], [8.15, 12.64, 9.11], [7.23, 9.18, 9.55], [9.05, 1.55, 8.88], [2.81, 5.23, 8.48], [8.36, 3.06, 12.12], [2.34, 0.43, 4.32], [0.22, 12.56, 7.41], [3.05, 2.18, 0.97], [13.8, 5.32, 7.04], [14.41, 8.87, 6.75], [6.51, 11.46, 12.65], [7.94, 12.73, 1.95]], "Te": [[11.17, 11.24, 7.44], [7.69, 7.23, 12.09], [0.04, 2.14, 12.39], [2.44, 11.31, 4.55], [12.04, 3.74, 7.92], [10.52, 8.21, 1.61], [2.46, 1.02, 9.98], [11.66, 5.18, 12.2], [3.04, 13.38, 13.0], [1.36, 13.06, 10.69], [13.92, 0.78, 2.07], [6.53, 8.05, 14.51], [10.69, 12.11, 3.24], [1.72, 5.11, 12.7]]}}, "density": {"method": "The volume that VASP's r²SCAN+rVV10 gave after the learned potential's quench.", "known_error": "It was about 4% under the measured density in 32 chalcogenide glasses and films.", "g_per_cm3": 4.52}, "thermal_conductivity": {"method": "Calculated by the harmonic theory of Allen and Feldman, in r²SCAN+rVV10 without spin, by our plane-wave PAW DFT code. That relaxed the cell's atoms again at its volume, to 0.003 eV/Å, and found its force constants by perturbation theory, at 300 eV and Γ. They were interpolated to 4×4×4 wavevectors, with the long-ranged forces of the Born charges. A mode's diffusivity sums its couplings to the others by the heat flux, and we gave that sum's delta function a Gaussian's standard deviation of 0.38 meV, which is four spacings of the lower half of the modes. The modes have Bose–Einstein statistics, and the structure is frozen at every temperature. Anharmonicity, the long free paths of sound waves, any electrons' heat and a film's interfaces are left out.", "known_error": "It usually reads low, and it failed its check on changes. For about 35 chalcogenide glasses and films at room temperature, it gave a median of about 0.75 of the measured value, and 0.6 to 1.15 for eight in ten. Most bulk selenides read about 0.7, as did Ge₂Sb₂Te₅, the best-measured film, while one laboratory's films and two Te-rich glasses mostly read high. It followed the changes among bulk Ge–Ga–Se glasses, but among like tellurides it did worse than assuming none. Other temperatures are unchecked, and many such glasses soften or crystallise below 600 K.", "at_300_k_w_per_m_k": 0.155, "along_x_y_and_z_at_300_k_w_per_m_k": [0.147, 0.145, 0.174], "by_temperature_w_per_m_k": {"100 K": 0.138, "150 K": 0.147, "200 K": 0.152, "250 K": 0.154, "300 K": 0.155, "400 K": 0.156, "500 K": 0.157, "600 K": 0.157}}, "dielectric_response": {"method": "Perturbation theory in r²SCAN+rVV10 by our DFT code, on one shifted k-point, with the ions' part from the harmonic modes at Γ. One soft mode can dominate that part in a cell.", "known_error": "These weren't checked against measurements, and defect levels in a quenched cell's gap can inflate them. In 99 chalcogenide cells the electronic constant was a median 6% above that of a method in VASP, and the static one 9%.", "electronic_dielectric_constant": 7.84, "static_dielectric_constant": 13.3, "mean_born_charges_e": {"Ge": 2.36, "Se": -1.41, "Te": -0.21}}, "run_times": ["r²SCAN+rVV10 relaxation, perturbation theory with a field and Allen–Feldman sums in our DFT code (100 atoms): 1,114 s on 16 vCPUs (AMD EPYC)."]}